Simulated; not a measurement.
{"film": "amorphous In–Ga–Zn oxide (In:Ga:Zn = 3:1:1)", "defect": "an oxygen vacancy", "method": "Plane-wave PAW DFT in VASP 6.6.1, with the potentials In_d, Ga_d_GW, Zn, O and H, at 450 eV, in a periodic amorphous cell of about 72 metal atoms, made self-consistent at the one k-point (¼, ¼, ¼). Each run begins with a rough one in PBEsol, which in a charged cell gives a BRMIX warning, as it starts from neutral atoms. Every run is a single point at a structure that r²SCAN relaxed in our DFT code, in a cell that a learned potential had quenched. A defect's structure is a minimum from a search about one site. It needn't be the lowest there, nor its charge the stable one. The cell has one defect for about 100 O, and a uniform background cancels any charge. Its O are matched to the perfect film's by the least movement, which also names any vacant site, and a distance from the defect is from the nearest of that site and its H. r²SCAN and LAK are meta-GGAs, and HSE06 is a screened hybrid. A shift is a core electron's binding energy, as XPS sees it, less its element's mean in the perfect cell. An initial-state shift has no hole, and is that of the depth of r²SCAN's 1s level, for the metals too. A shift with the hole comes from the cost in total energy of taking an electron from one atom's O 1s, In 3d, Ga 2p or Zn 2p shell and out of the cell, while the valence electrons relax, without spin, and the atoms and the other core electrons are held. That cost less the 1s level's depth is set against its mean over eight O, or two atoms of that metal, drawn at random from the perfect cell, and the difference is added to the initial-state shift. A defect's cell is aligned with the perfect one on the levels of the half of the atoms that lie furthest from the defect. The atoms described are any hydroxyl's O, the nearest metal to any H on metal and, where electrons are trapped, the nearby metal or pair of metals whose spheres gain most s electrons in r²SCAN. Beside an H, those must also match the metals that hold the electrons in our DFT code. If that leaves no O or no metal, the most changed one is added, which is that within 4 Å whose 1s level the defect moves most, up or down. In, Ga and Zn count as bonded to O within 2.65, 2.35 and 2.5 Å, and to H within 2.45, 2.2 and 2.25, and H to O within 1.3.", "film's_making": "The film is modelled by 8 cubic, periodic and stoichiometric cells of 168 atoms, with no surface and no hydrogen of their own. A learned potential cooled each from a melt, at 10 K/ps from 1,900 to 700 K, at no pressure. r²SCAN relaxed the cells to zero pressure, though a cube keeps a shear stress of about 1 GPa, and aged them: it put a vacancy (neutral, and +2) or a proton at each O, or a hydride beside each metal atom, relaxed, undid that and relaxed again, and kept any form that was over 0.04 eV lower with no O–O or metal–metal bond. A wider search can still find lower ones. A sputtered or ALD film isn't made so, and its structure may differ.", "known_errors": "An initial-state shift can have the wrong sign beside a defect: in our first 450 or so defects, r²SCAN's hole added 0.4 to 1.0 eV at a hydroxyl, and took 0.3 to 1.0 eV from a metal with trapped electrons, 0.2 ± 0.1 from a hydride's metal and 0.1 ± 0.2 from an O beside a vacancy. Beside a charged defect that was alone, with no free carriers, the shifts would be roughly 0.2 eV higher for each positive charge and lower for each negative one, which can be 100% of them, and that isn't added. The few drawn atoms leave the zero of the shifts with a hole unsure by about 0.04 eV, or 8% of a shift of 0.5 eV. In five defects' cells, a cutoff of 600 eV or four k-points moved r²SCAN's shifts by at most 0.01 eV, or 2% of their mean size. Between gases, such shifts were within about 5% of those of PySCF with all electrons, though each metal had only two or three gases. No larger cell was tried, and no second code has repeated a film.", "lab_check": "Against hydroxyls' measured O 1s shifts in eight crystalline hydroxides and oxyhydroxides, r²SCAN's were 14% (0.16 eV) off on average, mostly too small, which passes our bar of 25%. LAK's and HSE06's were 12% off. In amorphous InGaZnO₄, ZnGa₂O₄ and ZnAl₂O₄, seven separations of O 1s from a metal's line, less the same in that metal's own oxide, were 92% (0.23 eV) off in r²SCAN, which misses that bar, though the sources themselves scatter by 0.1 to 0.3 eV. The shifts of metal–metal bonds in GaSe and InSe had the right sign and were 33% too small, but are too few for a test. No shift at a vacancy or a hydride was checked.", "series": "XPS shifts: oxygen vacancies in amorphous In–Ga–Zn oxide (In:Ga:Zn = 3:1:1)", "cell": {"name": "cell 3, site 136", "atoms_with_no_defect": "In42 Ga14 Zn14 O98", "side_Å": 13.0, "film's_density_g/cm³": 6.27}, "charge": "+2", "metals_about_the_vacant_site_in_the_perfect_film": "In3Ga", "atoms_within_4_Å_of_the_defect_or_described_below,_by_their_numbers_in_this_cell,_xyz_in_Å": "the vacant site: 0.00 0.00 0.00; Ga 50: 0.79 -0.57 1.83; O 124: 2.09 -0.54 0.58; In 37: -0.58 -1.96 -1.39; In 10: 2.15 0.31 -1.31; O 74: -1.00 -0.66 2.40; O 129: 1.41 2.28 -0.14; In 39: -0.67 2.61 0.11; O 86: -2.36 1.37 0.69; O 73: -1.62 -0.31 -2.34; O 140: 1.50 -1.66 -1.92; O 78: 1.20 1.08 2.62; O 135: -2.40 -1.96 -0.12; O 159: 1.22 1.38 -2.74; In 21: -2.95 -0.59 1.38; O 148: -1.42 2.40 -1.80; O 90: -0.25 -3.44 0.01; In 12: -3.06 1.11 -1.47; O 127: 1.17 -2.20 2.59; Zn 61: 2.50 2.13 1.50; In 25: -0.62 1.08 -3.60; Zn 56: -0.57 0.99 3.75", "atoms": [{"line": "O 1s of atom 74", "is": "the most changed O within 4 Å", "neighbours_(and_how_many_O_each_metal_has)": "Ga at 1.88 Å (4 O), Zn at 2.17 Å (4 O), In at 2.20 Å (6 O), In at 2.23 Å (5 O)", "from_the_defect_Å": 2.69, "in_the_perfect_film": "Ga at 2.05 Å (5 O), Zn at 2.05 Å (4 O), In at 2.11 Å (5 O), In at 2.12 Å (5 O)", "moved_from_there_Å": 0.17, "initial-state_shift_in_r²SCAN_eV": 0.6, "of_which_the_change_from_the_perfect_film_eV": 0.42, "shift_with_the_hole_eV": {"r²SCAN": 0.56, "LAK": 0.59, "HSE06": 0.58}}, {"line": "Ga 2p of atom 50", "is": "the most changed metal within 4 Å", "neighbours": "O at 1.80, 1.84, 1.88 and 1.88 Å; nearest metal Zn at 2.83 Å", "from_the_defect_Å": 2.07, "in_the_perfect_film": "O at 1.85, 1.87, 1.89, 2.05 and 2.06 Å; nearest metal Zn at 2.90 Å", "moved_from_there_Å": 0.24, "initial-state_shift_in_r²SCAN_eV": 0.38, "of_which_the_change_from_the_perfect_film_eV": 0.31, "shift_with_the_hole_eV": {"r²SCAN": 0.33, "LAK": 0.32, "HSE06": 0.37}}], "other_atoms_within_4_Å": {"columns": "the atom (and its neighbours), its distance from the defect in Å, its initial-state shift in r²SCAN, and the change in that from the perfect film, in eV", "rows": ["O 124 (InGa2) 2.23 0.14 -0.07", "In 37 (5 O, was 6 O) 2.47 0.02 0.29", "In 10 (5 O) 2.54 0.21 -0.04", "O 129 (In3Zn) 2.69 0.55 0.35", "In 39 (4 O, was 5 O) 2.70 0.71 0.20", "O 86 (In4) 2.82 0.47 0.07", "O 73 (In3Zn) 2.86 0.32 0.30", "O 140 (In2Ga) 2.95 -0.01 0.07", "O 78 (InGaZn2) 3.08 0.18 0.19", "O 135 (In4) 3.10 -0.08 -0.04", "O 159 (In3, was In4) 3.31 -0.09 -0.07", "In 21 (6 O, was 5 O) 3.31 0.18 0.04", "O 148 (In3Zn) 3.32 -0.17 0.15", "O 90 (In3) 3.45 -0.33 0.11", "In 12 (6 O) 3.57 0.04 0.07", "O 127 (InGa2) 3.60 0.17 -0.03", "Zn 61 (4 O) 3.62 0.12 0.24", "In 25 (5 O, was 6 O) 3.81 0.07 -0.15", "Zn 56 (4 O) 3.92 0.32 0.20"]}, "initial-state_shifts_in_r²SCAN_of_the_cell's_97_O": {"mean_change_from_the_perfect_film_of_the_12_within_4_Å_eV": 0.12, "greatest_eV": {"here": 0.95, "at_the_same_sites_in_the_perfect_film": 0.93}, "number_over_+0.8_eV": {"here": 2, "at_the_same_sites_in_the_perfect_film": 3}}, "rough_addition_to_the_shifts_beside_the_defect_if_it_were_alone,_with_no_background_or_free_carriers,_as_a_point_charge_in_the_film's_calculated_static_permittivity_eV": 0.37, "mean_seconds_for_one_hole_on_16_vCPUs,_with_the_last_two_starting_from_r²SCAN's_orbitals": {"the start in PBEsol": 240, "r²SCAN": 358, "LAK": 490, "HSE06": 2506}, "run_times": ["r²SCAN ground state, with core levels and field gradients, in VASP, 2 runs (167 to 168 atoms): 502 to 531 s each on 16 vCPUs (AMD EPYC, Intel Xeon).", "single points with a core hole in r²SCAN, then LAK, then HSE06, in VASP, 2 runs (167 atoms): 3,501 to 3,689 s each on 16 vCPUs (AMD EPYC, Intel Xeon).", "LAK ground state, with core levels and field gradients, in VASP (167 atoms): 906 s on 16 vCPUs (Intel Xeon).", "HSE06 ground state, with core levels and field gradients, in VASP (167 atoms): 3,381 s on 16 vCPUs (AMD EPYC)."]}